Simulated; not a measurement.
{"formula": "Hf3VP4", "space_group": "P3m1", "property": "orbital make-up of the electronic states", "method": {"name": "r²SCAN, with Löwdin's projections of the states", "program": "our DFT code", "known_error": "In our tests on 61 crystals, our DFT code and VASP agreed within 0.05 eV on a centre and 1 point on a share nine times in ten, but another choice of orbitals often changes a share by 10 to 60% of itself, and typically moves a centre by 0.1 eV, or by 0.3 for an early metal's d and 0.7 for a metal's p."}, "notes": ["Our DFT code projects the states on free atoms' orbitals, made orthogonal by Löwdin's method, and our own script averages over energy, so counts and shares are approximate.", "A shell's centre is the mean energy of the middle 80% of its filled states, over all its element's atoms, and its marks are the means around their 10% and 90% points. Its count includes its share of the bonds, so a formally empty shell has one too.", "Energies are from the Fermi level, and states are counted down to −17 eV. A shell may have gaps between its marks, so its centre is a mean and needn't be a level. Weight in a distant band can pull a mark far out, and the centre too.", "Densities of states are of both spins, and are converged to about 5%, except beside narrow peaks and in dips. Those at the Fermi level are averaged over about 0.1 eV, so beside a steep edge they take in its tail.", "The rest of the states lies in shells that aren't named, such as most elements' outer s, or in no orbital, as between the atoms. Most metals' empty p shells aren't projected on, so their neighbours' counts and shares take in part of that weight.", "These states are calculated without spin–orbit coupling, which would split Hf 5d.", "The remaining notes are on the crystal's structure and ground state.", "r²SCAN can give a metal moments that are too large, or that the real one lacks, and can choose the wrong order."], "caution": "The crystal's structure or ground state is in some doubt; see the notes after the results.", "values": {"filled_shells": {"Hf 5d": {"electrons_per_atom": 3.1, "centre_eV": null, "lower_mark_eV": null, "upper_mark_eV": -0.8}, "V 3d": {"electrons_per_atom": 3.9, "centre_eV": -2.23, "lower_mark_eV": -5.5, "upper_mark_eV": -0.5}, "P 3p": {"electrons_per_atom": 3.8, "centre_eV": -4.16, "lower_mark_eV": -6.1, "upper_mark_eV": -2.3}}, "states_at_the_fermi_level_per_eV_per_atom": 0.26, "mean_states_per_eV_per_atom_in_ranges_from_the_fermi_level": {"−1.5 to 0 eV": 0.37, "−0.3 to 0 eV": 0.22, "0 to 0.3 eV": 0.32, "0 to 1.5 eV": 0.56}, "shares_at_the_fermi_level_percent": {"Hf 5d": 57, "V 3d": 23, "P 3p": 13, "the rest": 7}, "states_at_the_fermi_level_per_eV_per_atom_of_its_element": {"Hf 5d": 0.4, "V 3d": 0.48, "P 3p": 0.07}}, "structure": {"cell": {"a": 3.647, "c": 11.959}, "sites": [["Hf", "1a", 0, 0, 0], ["Hf", "1a", 0, 0, 0.2762], ["Hf", "1b", "1/3", "2/3", 0.5212], ["V", "1b", "1/3", "2/3", 0.7799], ["P", "1a", 0, 0, 0.6566], ["P", "1b", "1/3", "2/3", 0.1382], ["P", "1c", "2/3", "1/3", 0.3979], ["P", "1c", "2/3", "1/3", 0.8782]], "relaxed_in": "r²SCAN", "starting_structure": "a calculated one from the Open Quantum Materials Database"}, "ground_state": {"method": "r²SCAN", "program": "our DFT code", "energy_above_hull_meV_per_atom": 35, "magnetic_order": "antiferromagnetic"}, "notes_on_the_results": {"notes": ["Part of Hf 5d lies far down, among the s bands, which pull its lower mark down to −9.6 eV, and can pull its centre too, which comes out at −3.86 eV, so neither is given as a value.", "Within 1.5 eV of the Fermi level the density of states, per eV and atom and averaged over about 0.1 eV, is highest (0.74) at +1.35 eV. Within 1.5 eV of the Fermi level it is lowest (0.20) at −0.15 eV.", "The remaining notes are on the crystal's structure and ground state.", "In its magnetic order, a distortion strains the crystal by up to 0.7% and shifts atoms by up to 0.03 Å, which is averaged out in the structure that is given."]}, "run_times": {"this_property": ["Our DFT code, r²SCAN single point with density of states (16 atoms, 600 k-points, 3,564-point k-mesh for the density of states, spin-polarised): 13 min on 16 vCPUs (AMD EPYC)."]}}